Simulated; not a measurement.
{"formula": "Cs3PmAc2Te6", "space_group": "C2/m", "property": "relaxed structure and formation energy", "method": {"name": "r²SCAN+rVV10", "program": "our DFT code", "known_error": "On compounds with a large volume per atom in our tests, it missed measured formation enthalpies by 0.06 eV per atom and volumes by 1.7% on average."}, "notes": ["A learned potential took the relaxation's first steps, and DFT finished it. No distortion of lower symmetry was looked for, except any that an order of spins or orbitals brings, so the crystal may be unstable against one.", "The values with spin–orbit coupling rest on a further run, with no atom moved. All the others leave it out. In our tests on six compounds, our DFT code and VASP differed by 0.01 eV per atom on average in the coupling's effect on the formation energy.", "The hull is built from a list of measured and predicted phases of these elements, in the same method. Most of those were relaxed by a learned potential and then loosely by DFT, which in a few left the potential's cell as it was.", "The density takes Pm's mass number as 145.", "A label such as Cs1 counts that element's sites, in the structure's order.", "The formation energy is relative to bcc Cs, double hcp Pm, fcc Ac and trigonal Te.", "Our list of phases has no other structure of this formula, so none was compared.", "Pm is calculated as trivalent, with its 4f electrons held in the core, so their moment and levels are left out. Its PAW file is pslibrary's, regenerated with an added f projector that was set by agreement with VASP.", "Holding 4f in the core leaves false steps in formation energy from one lanthanide to the next. The energy above the hull mostly cancels these steps. A frozen 4f shell overstates the lanthanides' contraction. In our r²SCAN tests against measured cells, insulators' volumes were typically 2% too large with Pr or Nd and 1 to 2% too small with Dy to Tm, against 0.5% too large with Y, La or Lu.", "Promethium and actinium have no stable isotopes, so this crystal is radioactive.", "The gap in r²SCAN+rVV10 is typically 20 to 30% too narrow, by our tests.", "With spin–orbit coupling a gap in r²SCAN+rVV10 is usually too narrow, so it needn't be nearer the real one than the gap without.", "Its values with spin–orbit coupling are our DFT code's without it, plus the changes that VASP finds in r²SCAN, since our DFT code can't add it with our PAW files that hold 4f electrons in the core."], "values": {"formation_energy_eV_per_atom": -1.743, "energy_above_hull_meV_per_atom": 5, "band_gap_eV": 1.93, "gap_is_direct": false, "least_direct_gap_eV": 2.24, "density_g_per_cm3": 5.56, "volume_Å3_per_atom": 43.91, "magnetic_order_without_4f_moments": "none", "formation_energy_with_spin_orbit_eV_per_atom": -1.723, "band_gap_with_spin_orbit_eV": 1.64, "least_direct_gap_with_spin_orbit_eV": 2.07, "dimensions_of_bonding": 3, "is_polar": false, "nearest_neighbours_Å": {"Pm–Te": 3.2, "Ac–Te": 3.33, "Cs–Te": 3.79}, "neighbours": {"Cs1": "6 Te (4 at 3.79 and 2 at 3.90 Å) [CsTe₆ octahedron, angles 75 to 105°]", "Cs2": "6 Te (2 at 3.79, 2 at 3.81 and 2 at 3.87 Å) [CsTe₆ octahedron, angles 74 to 104°]", "Pm": "6 Te at 3.20 Å [PmTe₆ octahedron]", "Ac": "6 Te (2 at 3.33 and 4 at 3.34 Å) [AcTe₆ octahedron, angles 84 to 94°]", "Te1": "1 Pm at 3.20 Å, 2 Ac at 3.34 Å and 3 Cs (2 at 3.81 and 1 at 3.90 Å)", "Te2": "1 Pm at 3.20 Å, 2 Ac at 3.33 and 3.34 Å and 3 Cs (2 at 3.79 and 1 at 3.87 Å)"}, "lowest_mixture_of_other_formulas": [{"formula": "CsAcTe2", "space_group": "R-3m", "share_of_atoms": 0.667, "formation_energy_eV_per_atom": -1.78, "structure_is_by_analogy": true}, {"formula": "CsPmTe2", "space_group": "R-3m", "share_of_atoms": 0.333, "formation_energy_eV_per_atom": -1.684, "structure_is_by_analogy": true}], "energy_above_that_mixture_meV_per_atom": 5}, "structure": {"cell": {"a": 8.278, "b": 14.336, "c": 9.3, "beta": 107.28}, "sites": [["Cs", "2a", 0, 0, 0], ["Cs", "4g", 0, 0.3298, 0], ["Pm", "2d", 0, 0.5, 0.5], ["Ac", "4h", 0, 0.1663, 0.5], ["Te", "4i", 0.2474, 0, 0.7028], ["Te", "8j", 0.2272, 0.3397, 0.7011]], "relaxed_in": "r²SCAN+rVV10", "before_relaxation": {"source": "a calculated one from the Alexandria database", "space_group": "C2/m", "cell": {"a": 8.354, "b": 14.47, "c": 9.399, "beta": 107.26}, "sites": [["Cs", "2a", 0, 0, 0], ["Cs", "4g", 0, 0.3312, 0], ["Pm", "2d", 0, 0.5, 0.5], ["Ac", "4h", 0, 0.1664, 0.5], ["Te", "4i", 0.2458, 0, 0.6996], ["Te", "8j", 0.2267, 0.3395, 0.6987]]}}, "notes_on_the_results": {"notes": ["Through its 6 Te, Pm shares edges with 6 Ac. Through its 6 Te, Ac shares edges with 3 Pm and 3 Ac. That count leaves out Cs.", "No moments survive from a start with parallel spins.", "The band gap is indirect, from Γ to the zone-boundary point k = (0, 1, 0). The least direct gap lies at a point near k = (0.5, 0.34, −0.45). Here k is in the reciprocal axes of the conventional cell.", "In VASP's r²SCAN, the gap with spin–orbit coupling is 1.69 eV, against 1.98 eV without it. Its band edges weren't searched for again with spin–orbit coupling, so its gap with that may be too wide."]}, "run_times": {"relaxation_and_ground_state": ["The learned potential PET-OMat, first guess at the structure, which DFT may not use (12 atoms): 12 s on 4 vCPUs (AMD EPYC).", "Our DFT code, r²SCAN+rVV10 single point (12 atoms, 3×3×3 k-mesh, spin-polarised): 38 s on 16 vCPUs (Intel Xeon).", "Our DFT code, r²SCAN+rVV10 relaxation, 2 runs (12 atoms): 30 s (84 k-points, 2 steps) and 65 s (3×3×3 k-mesh, 8 steps) on 16 vCPUs (AMD EPYC).", "Our DFT code, r²SCAN+rVV10 single point with band energies, 3 runs (12 atoms, 3×3×3 k-mesh): from 35 s (bands at 34 k-points) to 65 s (bands at 72 k-points) on 16 vCPUs (Intel Xeon), summing to 2.4 min."]}}